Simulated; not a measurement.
{"formula": "KEu2I5", "space_group": "P2_1/c", "property": "lattice thermal conductivity", "of": {"temperature_K": 600}, "method": {"name": "the phonons' Boltzmann equation with three-phonon, four-phonon and isotope scattering but none by spins, and wave-like tunnelling between branches, on forces from r²SCAN+rVV10", "program": "The DFT code, phono3py 4.13 and FourPhonon 1.3, with our own scripts for the force constants", "known_error": "In our tests near 300 K, some in PBEsol, crystals that were too anharmonic for this method or had imaginary modes came out at 0.3 to 4 times the measured value."}, "notes": ["The crystal is taken as perfectly ordered, and any mixing of its elements on one kind of site, as in a solid solution, would usually lower the conductivity, and greatly if their masses differ widely.", "The forces are those of the ferromagnetic state that was calculated, at 0 K. Heat that the spins carry is left out, and so is their scattering of phonons. That scattering would lower the lattice's part, above all where the spins are disordered. In our test at 300 K, MnF₂, MnO and MnTe, and NiO and Fe₂O₃ with a U, came out at 0.7 to 1.4 times their measured conductivities, but Cr₂O₃ at 3.4 times.", "An element's sites are numbered in the order in which the structure lists them.", "Wavevectors q are in the reciprocal axes of the conventional cell.", "The values leave out spin–orbit coupling.", "The remaining notes are on the crystal's structure and ground state.", "r²SCAN can make the volume of a compound of divalent Eu 5% too small.", "r²SCAN puts europium's filled 4f states too high, so the real gap may be much wider than r²SCAN's.", "With spin–orbit coupling a gap in r²SCAN+rVV10 is usually too narrow, so it needn't be nearer the real one than the gap without.", "r²SCAN+rVV10 can choose the wrong magnetic order, or give one to a crystal that really has none."], "caution": "Some of these results are doubtful; see the notes after them.", "values": {"conductivity_W_per_m_K": null}, "structure": {"cell": {"a": 9.832, "b": 8.87, "c": 14.114, "beta": 89.97}, "sites": [["K", "4e", 0.0055, 0.0461, 0.1709], ["Eu", "4e", 0.2494, 0.5768, 0.0057], ["Eu", "4e", 0.4972, 0.5267, 0.32], ["I", "4e", 0.0407, 0.1744, 0.4119], ["I", "4e", 0.2652, 0.6901, 0.7817], ["I", "4e", 0.2762, 0.1662, 0.6824], ["I", "4e", 0.2783, 0.5401, 0.5019], ["I", "4e", 0.4578, 0.1634, 0.402]], "relaxed_in": "r²SCAN+rVV10", "starting_structure": "a calculated one from the Materials Project"}, "ground_state": {"method": "r²SCAN+rVV10", "program": "dft", "energy_above_hull_meV_per_atom": 0, "magnetic_order": "ferromagnetic", "kind_of_order_is_decided_in_this_method": false}, "notes_on_the_results": {"notes": ["The conductivity isn't settled, since in displacements as large as thermal motion's at 600 K the cubic forces are 33.4% of the harmonic ones, and we trust force constants of the lattice at rest only up to 30%. The fitted force constants give no imaginary phonon.", "Its phonons' widths are on average 14.6% of their frequencies, where we trust this perturbation theory only up to 8%. Without four-phonon scattering, whose calculated rates are unsure once they are so high, the mean width would be 9.0%. The solution itself came to 0.25 W/(m K), as a mean over directions. That and the figures below may be far off, and count as no values. In our tests, crystals that were too anharmonic mostly came out at 0.4 to 0.9 times their measured conductivities, but CuI at 4 times. The force constants were fitted to the forces in 70 randomly displaced supercells, with Born charges found by perturbation theory with PBEsol+U, on the crystal as relaxed in that, with a U of 8.8 eV on Eu.", "By direction, the solution came to 0.23 W/(m K) along a, 0.27 along b and 0.26 along c.", "The heat capacity is 1.07 MJ/(m³ K). In displacements as large as classical thermal motion's, the cubic forces are 33% of the harmonic ones. The strongest bonds set that figure, which says little of a loosely held atom. Over all the modes, most of which carry little heat, the phonons' widths are on average 14.6% of their frequencies, and would be 9.0% without four-phonon scattering. Four-phonon collisions make 22% of the scattering of those that carry the heat.", "Half of the heat is carried by phonons below 18 cm⁻¹, and nine tenths below 53, in a spectrum that reaches 132. Half is carried by free paths of over 6.1 nm, in modes that hold 0.45% of the heat capacity. Half is carried by phonons that are faster than 1.3 km/s, and half by those that live longer than 3.9 ps. These medians follow whichever modes still carry the heat, so more scattering can raise them.", "By frequency, in steps of 10 cm⁻¹ from zero, the shares of the heat are 14, 46, 19, 6, 4, 2, 1, 2 and 1%, with 4% above 90. By branch, counted from the lowest at each wavevector, the first 6 carry 26, 23, 24, 3, 3 and 1%, and the other 90 together 20%.", "These are the 8 modes with the largest shares of the heat on this mesh of 175 wavevectors, each with its number of equivalent wavevectors, its frequency, speed and lifetime, and their joint share: branch 3 at q = (0, 0, 1/5), ×2, 11 cm⁻¹, 2.3 km/s, 17 ps, 5.3%; branch 3 at q = (0, 1/7, 1/5), ×4, 18 cm⁻¹, 2.4 km/s, 5.8 ps, 4.1%; branch 3 at q = (0, 1/7, 0), ×2, 14 cm⁻¹, 2.5 km/s, 8.8 ps, 4.0%; branch 2 at q = (0, 0, 1/5), ×2, 7 cm⁻¹, 1.5 km/s, 20 ps, 2.8%; branch 1 at q = (0, 1/7, 0), ×2, 8 cm⁻¹, 1.5 km/s, 17 ps, 2.7%; branch 1 at q = (0, 0, 1/5), ×2, 7 cm⁻¹, 1.4 km/s, 20 ps, 2.5%; branch 1 at q = (0, 1/7, 1/5), ×4, 10 cm⁻¹, 1.4 km/s, 11 ps, 2.4%; branch 3 at q = (1/5, 0, 0), ×2, 17 cm⁻¹, 2.4 km/s, 4.3 ps, 2.3%. The modes nearest Γ also stand for the longer waves that the mesh misses, so their shares, and those of the lowest frequencies, depend on the mesh. The four-phonon rates are sampled at random, so the lifetime and share of a mode that is scattered mostly that way can be far off.", "It would be 12% higher without four-phonon scattering, the same with one isotope of each element, and the same by relaxation times. Tunnelling between modes gives 64% of it, or 0.16 W/(m K), which is left out of the shares of the heat above. Our own correction for the longest sound waves, which phono3py's mesh samples poorly, gives 6% of the conductivity. In grains of 100 nm, whose walls scatter every phonon, it is 0.24 W/(m K), or 96% as much. That includes 0.16 W/(m K) of tunnelling, which was calculated again with the walls' scattering added to the modes' widths. Of the heat in those grains, tunnelling aside, half is carried below 18 cm⁻¹ and nine tenths below 57, and the lowest three branches carry 70%. With tunnelling, the conductivity within such a grain is 0.22 W/(m K) along a, 0.26 along b and 0.25 along c. Tunnelling isn't calculated again for the mean values without four-phonon scattering and with one isotope of each element, but is held at 0.16 W/(m K).", "By the fitted force constants, the lowest optical mode at Γ is 26 cm⁻¹, with 70% of its kinetic energy on I (41% on I1 and 11% on I4), 17% on Eu (12% on Eu2) and 13% on K; and the lowest mode of the waves that double the cell, at q = (0, 0, 1/2), is 17 cm⁻¹, moving the atoms mostly along a, with 63% of its kinetic energy on I (14% on I4 and 13% on I3) and 33% on Eu (17% on Eu2 and 16% on Eu1). Under 40 cm⁻¹ the fit can be off by tens of cm⁻¹, and can hide a weak instability. A mode can be low because its atoms are heavy, so these shares needn't show which atom is held most loosely.", "At 600 K its phonons are strongly damped. Heat then also shifts their frequencies, which is left out, and can change the value by a third or more.", "A separate calculation of its harmonic spectrum, by frozen waves, found no imaginary mode at its own wavevectors.", "The remaining notes are on the crystal's structure and ground state.", "The magnetic order is undecided, since the lowest states are too close to rank with confidence.", "The gap depends on the order: in r²SCAN+rVV10 and on the same k-points, another state, with opposed spins and no net moment, has a gap that is 0.06 eV wider.", "The ground state's band edges weren't searched for again with spin–orbit coupling, so its gap with that may be too wide."]}, "run_times": {"this_property": ["Drawing of randomly displaced supercells: 4 s on 4 vCPUs (AMD EPYC).", "r²SCAN+rVV10 single point, 72 runs (spin-polarised): from 75 s (96 atoms, 2 k-points) to 14 min (160 atoms, 4 k-points) on 16 vCPUs (Intel Xeon), summing to 5.0 h.", "r²SCAN+rVV10 single point, 2 runs (160 atoms, 2×2×2 k-mesh, spin-polarised): 12 to 21 min each on 32 vCPUs (Intel Xeon).", "PBEsol+U single point (32 atoms, 8 k-points, spin-polarised): 2.2 min on 4 vCPUs (Intel Xeon).", "PBEsol+U relaxation, 2 runs (32 atoms, spin-polarised): 42 s (8 k-points, 5 steps) and 61 s (36 k-points, 2 steps) on 16 vCPUs (Intel Xeon).", "PBEsol+U single point with band energies, 6 runs (32 atoms, 36 k-points, spin-polarised): from 69 s (bands at 15 k-points) to 2.1 min (bands at 33 k-points) on 16 vCPUs (Intel Xeon), summing to 8.7 min.", "PBEsol+U DFPT permittivity and Born charges with their ground state (32 atoms, 8 k-points, further k-points of its own for the field's response, spin-polarised): 5.2 min on 16 vCPUs (Intel Xeon).", "phono3py and FourPhonon, phonon Boltzmann transport with three-phonon scattering and randomly sampled four-phonon processes, after a fit of force constants to given forces (32 atoms, 175 three-phonon q-points): 10 min on 16 vCPUs (AMD EPYC).", "Together these used 105 vCPU-hours."]}}